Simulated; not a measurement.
{"formula": "Ni5RhGe2", "space_group": "Pbam", "property": "plasma frequency and Fermi velocity", "method": {"name": "r²SCAN", "program": "The DFT code and BoltzTraP2 26.3.1", "known_error": "In our tests on 28 metals, its plasma frequencies missed the measured ones by 13% in the median and were mostly too high, most of all in the magnets Fe and FeSn, at 1.7 and 2.6 times the measured."}, "notes": ["BoltzTraP2 interpolated the bands from 1285 irreducible k-points. The sums over the Fermi surface are at 300 K, without spin–orbit coupling. The plasma frequency is Drude's, unscreened. All electrons are taken to have one mean free path λ, which isn't calculated. Correlations that make electrons heavier are left out.", "These are the figures of the magnetic order that is given, and can change much with that order."], "caution": "The crystal's structure or ground state is in some doubt; see the notes after the results.", "values": {"plasma_frequency_eV": 2.25, "rms_fermi_velocity_1e5_m_per_s": 1.98, "resistivity_times_mean_free_path_1e-16_ohm_m2": 22.2, "lowest_plasma_frequency_eV": 2.21, "highest_plasma_frequency_eV": 2.3, "resistivity_times_mean_free_path_along_best_axis_1e-16_ohm_m2": 21.3, "resistivity_times_mean_free_path_along_worst_axis_1e-16_ohm_m2": 23.9, "spin_polarisation_of_current_percent": -2}, "structure": {"cell": {"a": 5.115, "b": 10.182, "c": 3.559}, "sites": [["Ni", "2a", 0, 0, 0], ["Ni", "4g", 0.0143, 0.2461, 0], ["Ni", "4h", 0.2359, 0.869, 0.5], ["Rh", "2c", 0, 0.5, 0], ["Ge", "4h", 0.2511, 0.1259, 0.5]], "relaxed_in": "r²SCAN", "starting_structure": "a calculated one from the Alexandria database"}, "ground_state": {"method": "r²SCAN", "program": "dft", "energy_above_hull_meV_per_atom": 37, "magnetic_order": "ferromagnetic"}, "notes_on_the_results": {"notes": ["The plasma frequency is 2.30 eV along c, 2.24 along a and 2.21 along b, with a root mean square of 2.25.", "The resistivity times λ is 21.3 × 10⁻¹⁶ Ω m² along c, 21.6 along b and 23.9 along a, with a harmonic mean of 22.2.", "The mean plasma frequency is 1.58 eV for the majority spin and 1.61 eV for the minority spin, which add in squares. In these sums the two spins have 0.09 and 0.49 states per eV and atom, with root-mean-square velocities of 3.57 and 1.54 × 10⁵ m/s. With one relaxation time, the current's spin polarisation is 2%, in favour of the minority spin.", "The remaining notes are on the crystal's structure and ground state.", "DFT often gives a metal weak moments that the real one lacks, so this one's may not be real."]}, "run_times": {"this_property": ["r²SCAN single point with band energies, 11 runs (16 atoms, 480 k-points, spin-polarised): from 37 s (bands at 88 k-points) to 91 s (bands at 320 k-points) on 16 vCPUs, summing to 11 min.", "BoltzTraP2, band interpolation and Boltzmann transport, 4 runs (16 atoms, 21 bands): from 5 s (88 irreducible k-points) to 13 s (1,285 irreducible k-points) on 4 vCPUs (Intel Xeon), summing to 30 s.", "Together these used 2.9 vCPU-hours."]}}